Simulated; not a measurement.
{"material": "amorphous Hf₅₃Al₃₉Ti₈ oxide", "family": "amorphous high-κ oxides", "design": {"base": "Hf", "second": "Al", "second_percent": 39, "third": "Ti", "third_percent": 8, "fourth": null, "fourth_percent": 0, "nitrogen": 0}, "nominal_atomic_percent": {"Al": 13.9, "Hf": 18.89, "O": 64.35, "Ti": 2.85}, "method": "One cell of this glass, which learned potentials quenched from the melt and DFT then relaxed. One cell's values scatter about the glass's. Springs kept the hot anions from pairing. So fast a quench leaves more disorder than a real glass has, and the composition may really crystallise or unmix. VASP then calculated the cells in r²SCAN+rVV10 at one k-point, without spin. A cell counts as relaxed if no force is over 0.15 eV/Å. A learned potential proposes how the ions follow a strain or a field, and directions in which it slides are pinned. That can leave one cell's modulus a fifth too high. The moduli are Voigt's averages, an upper bound. Neighbours are counted within 1.32 times the cation's usual distance to its three nearest anions, and their means are over the cations. The mean bond length averages each kind of bond's median. The formation energy is from the elements' crystals and molecules, whose runs had their own cutoff and k-meshes, with no correction. The electrons' responses are plain r²SCAN's. The spectrum is of independent electrons on a finer mesh, with the empty bands raised by HSE06's shift. Tauc's line is fitted where α is 30,000 to 200,000 per cm, and no gap is given where it ends well below the cells' lowest transitions. The index is at 633 nm, from ε∞ in a finite field, with that spectrum's dispersion.", "check_against_measurements": {"summary": "Against measurements on dense films and bulk glasses of oxides and oxynitrides, this method's mean error, and its root-mean-square error in a change, were: density 1% low and 5% (45 cases); Young's modulus 18% low and 21% (29 cases); index 1% high and 3% (34 cases); dielectric constant κ 3% low and 37% (76 cases); Tauc gap 13% low and 23% (31 cases, and 1 with no value). Over amorphous materials of all sorts, they were 1% high and 2% for 50 bond lengths, and 1% high and 13% for 53 coordination numbers. No formation energy or thermal conductivity was compared.", "properties": {"density": {"bar": "met", "least_change_taken_as_resolved": "12%"}, "Young's modulus": {"bar": "missed, with an error in a change of 21% (23% among films), against a bar of 11% and 64% for predicting no change", "least_change_taken_as_resolved": "26%"}, "refractive index": {"bar": "missed, with an error in a change of 4.1% among films, against a bar of 3.5% and 19% for predicting no change", "least_change_taken_as_resolved": "7%"}, "dielectric constant κ": {"bar": "missed, with an error in a change of 37% (45% among films), against a bar of 15% and 90% for predicting no change", "least_change_taken_as_resolved": "57%"}, "Tauc gap": {"bar": "missed, with an error in a change of 23%, against a bar of 9% and 39% for predicting no change", "least_change_taken_as_resolved": "26%"}, "mean bond length": {"bar": "missed, with an error in a change of 2.7% among films, against a bar of 2% and 22% for predicting no change", "least_change_taken_as_resolved": "4%"}, "mean coordination number": {"bar": "missed, with an error in a change of 13% (15% among films), against a bar of 10% and 69% for predicting no change", "least_change_taken_as_resolved": "17%"}}}, "atoms_in_the_cell": {"Al": 14, "Hf": 19, "O": 65, "Ti": 3}, "density_g_per_cm3": 7.095, "youngs_modulus_gpa": 155.254, "mean_coordination": 5.833, "mean_bond_length_angstrom": 2.005, "formation_energy_ev_per_atom": -3.495, "bulk_modulus_gpa": 128.537, "shear_modulus_gpa": 59.773, "failures": [], "structure_from_the_learned_potential": {"cubic_cell_side_angstrom": 10.535, "positions_angstrom": {"Al": [[3.779, 8.26, 4.64], [0.943, 8.659, 5.488], [8.067, 8.929, 6.976], [7.578, 5.21, 3.618], [9.916, 2.879, 5.01], [10.308, 6.107, 1.887], [1.189, 5.546, 4.7], [6.166, 9.046, 9.825], [5.55, 6.199, 4.892], [8.873, 10.263, 4.799], [8.839, 3.973, 1.198], [5.982, 7.095, 1.421], [3.31, 8.256, 10.427], [5.81, 2.997, 2.532]], "Hf": [[9.39, 1.724, 7.838], [9.35, 5.966, 6.478], [1.1, 8.754, 2.479], [1.743, 3.008, 2.105], [3.404, 5.898, 7.558], [0.589, 4.654, 9.9], [6.912, 2.131, 5.157], [4.451, 1.19, 7.819], [4.413, 3.919, 0.017], [3.978, 0.635, 2.579], [1.791, 3.026, 7.467], [6.357, 4.475, 7.214], [8.552, 9.048, 1.253], [6.829, 1.699, 0.035], [4.733, 8.575, 7.343], [3.154, 5.836, 2.271], [8.841, 6.635, 9.445], [1.741, 0.703, 10.44], [3.641, 3.332, 4.665]], "O": [[7.93, 2.123, 9.01], [0.133, 2.488, 3.372], [0.107, 4.287, 1.43], [6.708, 8.621, 8.073], [7.538, 5.727, 5.315], [8.703, 5.362, 2.326], [5.143, 2.036, 4.061], [5.138, 2.147, 9.587], [5.319, 4.365, 5.307], [6.881, 8.422, 2.373], [7.216, 3.475, 3.544], [6.3, 3.623, 0.867], [9.436, 8.604, 9.921], [4.784, 9.946, 8.965], [8.49, 2.235, 1.385], [7.779, 5.654, 7.922], [8.88, 4.68, 10.158], [2.181, 8.784, 4.193], [0.081, 6.466, 0.11], [8.379, 10.347, 2.875], [5.544, 8.048, 5.25], [5.68, 1.318, 1.778], [4.706, 5.874, 0.866], [7.29, 7.384, 0.12], [10.406, 5.576, 8.145], [2.345, 4.561, 8.748], [2.338, 4.772, 6.101], [4.627, 9.522, 3.549], [3.365, 2.341, 6.404], [6.19, 6.139, 3.119], [0.027, 0.399, 9.053], [10.482, 9.635, 4.37], [2.523, 7.573, 1.342], [8.798, 0.008, 6.788], [4.901, 4.608, 8.642], [5.252, 6.229, 6.799], [3.142, 2.016, 0.851], [8.043, 8.636, 5.203], [1.139, 6.444, 3.032], [10.192, 4.646, 5.038], [0.23, 2.944, 8.841], [9.271, 7.793, 7.573], [2.681, 1.804, 3.551], [3.646, 7.41, 8.868], [0.437, 6.948, 5.571], [6.794, 0.181, 4.932], [3.887, 6.559, 4.022], [0.538, 1.843, 0.984], [8.866, 1.52, 4.487], [2.594, 1.541, 8.694], [4.987, 8.44, 0.508], [1.863, 9.224, 9.793], [3.181, 7.65, 6.324], [0.352, 2.228, 6.334], [8.383, 3.148, 6.363], [10.402, 10.155, 1.51], [4.319, 10.239, 6.464], [4.256, 3.894, 2.536], [7.239, 10.23, 0.024], [2.43, 4.533, 0.741], [1.004, 9.267, 7.097], [2.148, 4.394, 3.652], [9.803, 7.794, 2.187], [5.965, 2.349, 6.964], [2.499, 10.163, 1.596]], "Ti": [[9.666, 1.205, 2.42], [0.295, 9.179, 8.715], [6.506, 9.16, 4.031]]}}, "structure_relaxed_by_dft": {"cubic_cell_side_angstrom": 10.504, "positions_angstrom": {"Al": [[3.773, 8.238, 4.645], [0.942, 8.651, 5.472], [8.057, 8.894, 6.963], [7.549, 5.205, 3.596], [9.862, 2.888, 4.999], [10.279, 6.097, 1.878], [1.193, 5.543, 4.686], [6.159, 9.003, 9.801], [5.547, 6.175, 4.897], [8.836, 10.237, 4.779], [8.794, 3.969, 1.19], [5.962, 7.071, 1.416], [3.3, 8.228, 10.399], [5.791, 2.989, 2.514]], "Hf": [[9.368, 1.723, 7.831], [9.325, 5.939, 6.449], [1.095, 8.74, 2.481], [1.73, 3.002, 2.109], [3.407, 5.86, 7.54], [0.602, 4.636, 9.879], [6.876, 2.123, 5.133], [4.428, 1.168, 7.79], [4.378, 3.904, 10.502], [3.974, 0.638, 2.58], [1.785, 3.001, 7.452], [6.369, 4.433, 7.196], [8.535, 9.035, 1.235], [6.807, 1.697, 0.023], [4.725, 8.531, 7.334], [3.151, 5.826, 2.27], [8.815, 6.612, 9.406], [1.718, 0.699, 10.42], [3.625, 3.332, 4.65]], "O": [[7.887, 2.174, 8.96], [0.127, 2.485, 3.378], [0.096, 4.28, 1.438], [6.707, 8.58, 8.059], [7.504, 5.729, 5.287], [8.663, 5.367, 2.302], [5.122, 2.019, 4.038], [5.107, 2.122, 9.559], [5.326, 4.323, 5.305], [6.872, 8.405, 2.351], [7.195, 3.471, 3.52], [6.273, 3.613, 0.853], [9.406, 8.582, 9.878], [4.782, 9.906, 8.941], [8.456, 2.233, 1.373], [7.769, 5.651, 7.886], [8.852, 4.666, 10.119], [2.185, 8.769, 4.189], [0.085, 6.452, 0.097], [8.366, 10.322, 2.867], [5.529, 8.022, 5.252], [5.672, 1.306, 1.767], [4.694, 5.853, 0.851], [7.263, 7.363, 0.108], [10.395, 5.525, 8.106], [2.375, 4.511, 8.745], [2.326, 4.744, 6.08], [4.621, 9.473, 3.528], [3.366, 2.338, 6.395], [6.156, 6.131, 3.102], [0.0, 0.397, 9.046], [10.45, 9.617, 4.346], [2.517, 7.557, 1.342], [8.754, 0.019, 6.772], [4.902, 4.582, 8.611], [5.251, 6.204, 6.786], [3.128, 2.013, 0.852], [8.032, 8.6, 5.191], [1.14, 6.438, 3.023], [10.161, 4.645, 5.003], [0.238, 2.913, 8.844], [9.273, 7.767, 7.55], [2.668, 1.802, 3.557], [3.637, 7.372, 8.853], [0.443, 6.941, 5.553], [6.775, 0.17, 4.898], [3.868, 6.525, 4.04], [0.518, 1.847, 0.99], [8.827, 1.524, 4.481], [2.573, 1.505, 8.664], [4.972, 8.417, 0.514], [1.862, 9.198, 9.764], [3.167, 7.61, 6.319], [0.325, 2.233, 6.325], [8.338, 3.188, 6.334], [10.377, 10.13, 1.477], [4.289, 10.185, 6.428], [4.241, 3.886, 2.544], [7.228, 10.206, 0.007], [2.416, 4.525, 0.752], [1.001, 9.29, 7.068], [2.134, 4.391, 3.635], [9.77, 7.774, 2.174], [5.95, 2.308, 6.944], [2.485, 10.139, 1.601]], "Ti": [[9.635, 1.215, 2.412], [0.293, 9.151, 8.685], [6.494, 9.116, 4.014]]}}, "run_times": ["melt and quench on the learned potential PET-MAD-S 1.6 (with VASP's single points, to correct its pressure), 6 runs (98 to 101 atoms): 8,665 to 11,299 s each on 4 vCPUs (AMD EPYC).", "r²SCAN+rVV10 relaxation in VASP, 6 runs (98 to 101 atoms): 280 to 5,453 s each on 16 vCPUs (AMD EPYC, Intel Xeon).", "r²SCAN response to a field in VASP, 4 runs (101 atoms): 979 to 1,576 s each on 16 vCPUs (AMD EPYC, Intel Xeon).", "r²SCAN+rVV10 force constants in VASP, 4 runs (101 atoms): 690 to 1,912 s each on 16 vCPUs (AMD EPYC, Intel Xeon).", "r²SCAN+rVV10 elastic constants in VASP, 6 runs (98 to 101 atoms): 1,091 to 1,540 s each on 16 vCPUs (AMD EPYC, Intel Xeon).", "HSE06 levels in VASP, 4 runs (101 atoms): 137 to 178 s each on 16 vCPUs (AMD EPYC, Intel Xeon).", "r²SCAN optical spectrum in VASP, 4 runs (101 atoms): 493 to 918 s each on 16 vCPUs (AMD EPYC)."]}